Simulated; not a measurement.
{"formula": "InSe", "space_group": "R3m", "property": "a dopant's or impurity's charge states, levels and formation energy", "of": {"defect": "interstitial Ag"}, "series": ["Guests between the atoms in InSe (R3m)", "Ag between the atoms in different crystals"], "results": {"r²SCAN+rVV10": {"method": {"name": "r²SCAN+rVV10 supercell at one k-point, searched from several starting structures in PBEsol, corrected for its size, and set against HSE06's band edges, with the energies of the states that are stable or nearly so from a larger supercell of 128 atoms at four k-points", "program": "VASP 6.6.1 for the supercells and the alignment of the band edges, and our DFT code for the host's permittivities, gap in HSE06 and competing phases, with our own scripts for the search, the relaxations and the size correction", "known_error": "As it's run here, against 10 measured levels of interstitials (all in Si or Ge), this method was 0.08 eV off on average, or 7% of the gap (18% at worst), where guessing mid-gap is 27% off. Any that it didn't find in the gap (2) count as at its edge. That passed our mark. As it's run here, against 33 measured levels of 4d and 5d metals on a site (21 in Si or Ge), this method was 0.18 eV off on average, or 14% of the gap (35% at worst), and mostly too high, where guessing mid-gap is 26% off. Any that it didn't find in the gap (5) count as at its edge. That passed our mark. The tests of the method as it's run here weren't blind: the calculation, and our rules for which values count, were refined after results on those cases had been seen, though nothing was fitted to them. Formation energies were checked only for 8 interstitial 3d metals in Si, and were 0.43 eV (16%) from measured ones on average, and mostly too low.", "formation_energies": "They are VASP's, all lowered by 0.04 eV, which is our DFT code's difference from it on single points at a charge of +1, each with its own elements. That is because VASP's PAW files here are lighter."}, "values": {"host_band_gap_in_HSE06_eV": 1.16, "stable_charges": [1, 0], "transition_levels": [{"charges": "+1/0", "rests_on": "a hydrogen-like model with r²SCAN's band mass", "above_valence_band_eV": 1.14, "below_conduction_band_eV": 0.02, "kind": "shallow donor"}], "formation_energy_with_fermi_level_at_valence_band_top_eV": {"+1": 0.21, "0": 1.35, "-1": 2.98}, "formation_energy_with_fermi_level_in_mid_gap_eV": 0.79, "growth_for_these_energies": {"favours_the_defect": "most", "chemical_potentials_from_elements_at_0_K_eV": {"Ag": 0.0}, "in_equilibrium_with": ["elemental Ag"]}}, "bader_charges": {"method": "Bader's partition of r²SCAN+rVV10's density in our DFT code, on VASP's structures and spins, in units of e. They are usually much smaller than formal charges.", "by_the_cell's_charge": {"+1": {"guest": 0.44, "nearest_neighbours": [{"element": "In", "count": 1, "mean_charge": 0.73, "in_the_perfect_crystal": 0.77}, {"element": "Se", "count": 6, "mean_charge": -0.79, "in_the_perfect_crystal": -0.77}]}}}, "second_code": {"method": "Our DFT code repeated the stable states in r²SCAN+rVV10 as single points on VASP's structures and spins, with its own PAW files and its own energies of the elements. It then searched each for a lower electronic state, with the spin free and the atoms held. The structures, the band edges, any change in a larger supercell and any hydrogen-like estimate are taken from the first calculation, so those aren't checked.", "formation_energy_from_the_elements_in_mid_gap": {"VASP_eV": 0.83, "dft_eV": 0.79, "difference_as_percent": -5.3}, "search_by_charge": {"+1": "It found no state more than 0.05 eV lower."}}}, "HSE06": {"method": {"name": "HSE06 supercell at one k-point, with the atoms relaxed from where r²SCAN+rVV10 left them after a search in PBEsol, and corrected for its size, with r²SCAN+rVV10's changes of energy in a larger supercell of 128 atoms at four k-points", "program": "Our DFT code, after the semilocal runs in VASP 6.6.1, with our own scripts for the search, the relaxations and the size correction", "known_error": "As it's run here, against 9 measured levels of interstitials (all in Si or Ge), this method was 0.13 eV off on average, or 12% of the gap (28% at worst), where guessing mid-gap is 26% off. Any that it didn't find in the gap (2) count as at its edge. That missed our pass mark, since it lacked over a fifth of the levels. It gave no value for 1 more. As it's run here, against 33 measured levels of 4d and 5d metals on a site (21 in Si or Ge), this method was 0.12 eV off on average, or 10% of the gap (32% at worst), and mostly too high, where guessing mid-gap is 26% off. Any that it didn't find in the gap (6) count as at its edge. That passed our mark. The tests of the method as it's run here weren't blind: the calculation, and our rules for which values count, were refined after results on those cases had been seen, though nothing was fitted to them."}, "values": {"host_band_gap_eV": 1.14, "stable_charges": [1, 0], "transition_levels": [{"charges": "+1/0", "rests_on": "a hydrogen-like model with r²SCAN's band mass", "above_valence_band_eV": 1.13, "below_conduction_band_eV": 0.02, "kind": "shallow donor"}]}}, "DD-RSH-CAM": {"method": {"name": "DD-RSH-CAM supercell at one k-point, with the atoms relaxed from where r²SCAN+rVV10 left them after a search in PBEsol, and corrected for its size, with r²SCAN+rVV10's changes of energy in a larger supercell of 128 atoms at four k-points", "program": "Our DFT code, after the semilocal runs in VASP 6.6.1, with our own scripts for the search, the relaxations and the size correction", "known_error": "As it's run here, against 9 measured levels of interstitials (all in Si or Ge), this method was 0.23 eV off on average, or 20% of the gap (54% at worst), and mostly too high, where guessing mid-gap is 26% off. Any that it didn't find in the gap (2) count as at its edge. That missed our pass mark, since it lacked over a fifth of the levels. It gave no value for 1 more. As it's run here, against 31 measured levels of 4d and 5d metals on a site (21 in Si or Ge), this method was 0.17 eV off on average, or 13% of the gap (32% at worst), and mostly too high, where guessing mid-gap is 25% off. Any that it didn't find in the gap (6) count as at its edge. That passed our mark. It gave no value for 2 more. The tests of the method as it's run here weren't blind: the calculation, and our rules for which values count, were refined after results on those cases had been seen, though nothing was fitted to them."}, "values": {"host_band_gap_eV": 1.45, "stable_charges": [1, 0], "transition_levels": [{"charges": "+1/0", "rests_on": "a hydrogen-like model with r²SCAN's band mass", "above_valence_band_eV": 1.43, "below_conduction_band_eV": 0.02, "kind": "shallow donor"}]}}}, "agreement": "The functionals r²SCAN+rVV10, HSE06 and DD-RSH-CAM agree that this defect can turn positive (a donor level), and that it is stable at a charge of +1 and 0. A level counts here however deep it is, and needn't dope the crystal. The one level that can be compared is (+1/0): r²SCAN+rVV10, HSE06 and DD-RSH-CAM make it shallow by the same hydrogen-like model, and differ by 1% of the gap. These results aren't independent: the hybrids start from r²SCAN+rVV10's structures and spins, or from each other's, and try no other charge, and r²SCAN+rVV10 takes HSE06's band edges.", "formation_energy_from_the_elements_in_mid_gap": {"about": "The guest comes from its element at 0 K, and any atom that it replaces returns to its own, so no compound limits their chemical potentials. The Fermi level is in the middle of HSE06's gap, and each method has its own lowest charge there. The elements have r²SCAN's structures and magnetic orders in each method, but for weak moments and moves worth under 0.05 eV, and any change that r²SCAN found in a larger supercell is added in each. Unless it's noted otherwise, the r²SCAN and rev-vdW-DF2 values are VASP's, shifted by our DFT code's difference from it on single points in r²SCAN. The HSE06 value comes from the same code and supercells as its levels, with no dispersion forces. The rev-vdW-DF2 value comes from single points in VASP on r²SCAN's structures and spins, at each charge within 0.5 eV of the lowest in r²SCAN. HSE06's and rev-vdW-DF2's formation energies haven't been checked against measurements.", "r²SCAN+rVV10": {"program": "VASP, shifted towards our DFT code", "charge": 1, "energy_eV": 0.79}, "HSE06": {"program": "our DFT code", "charge": 1, "energy_eV": 0.73, "by_charge_with_fermi_level_at_valence_band_top_eV": {"+1": 0.16}}, "rev-vdW-DF2": {"program": "VASP, shifted towards our DFT code", "charge": 1, "energy_eV": 0.87}, "agreement": {"on_the_sign": "they agree", "spread_eV": 0.14, "spread_as_percent_of_the_mean_size": 18}}, "explaining_quantities": {"about": "These are for the first supercell, and the charges that came out stable, except those whose energy is only an estimate. Each functional relaxes from the last one's structure, and stops once it's predicted to gain under 8 meV more (16 in r²SCAN, after its first step), so distances may be a few hundredths of an Å off its own minimum, or still the last one's. One k-point can split bonds that should be equal, by as much as 6% for a soft centre in a narrow gap, and so a splitting of that size doesn't show a real distortion. A guest's move off its site may be false too. Orbitals are Kohn–Sham ones at the supercell's one k-point, which misses the band edges, and count from that functional's own valence-band top with no correction for the cell's charge, so they aren't transition levels. The nearest atoms needn't all be bonded.", "host_band_edges_on_r²SCAN+rVV10's_structure_with_the_mean_potentials_aligned": {"r²SCAN+rVV10": {"valence_band_top_eV": 0.0, "conduction_band_bottom_eV": 0.79}, "HSE06": {"valence_band_top_eV": -0.2, "conduction_band_bottom_eV": 0.96}}, "host_static_permittivity_in_r²SCAN_principal_values": [7.6, 10.7, 10.7], "r²SCAN+rVV10": {"moments_and_shares": "within VASP's atomic spheres", "by_charge": {"+1": {"nearest_atoms_Å": {"Se": [2.79, 2.8, 2.82, 2.83, 2.83, 2.86], "In": [3.13]}, "largest_move_of_a_host_atom_Å": 0.31, "the_cell's_moment_μB": 0, "highest_filled_orbital": {"eV": -0.17, "percent_on_the_guest": 1}, "lowest_empty_orbital": {"eV": 1.46, "percent_on_the_guest": 11}}}}, "HSE06": {"moments_and_shares": "Hirshfeld's and Voronoi's, in our DFT code", "by_charge": {"+1": {"no_atom_moved_in_this_functional": true, "nearest_atoms_Å": {"Se": [2.81, 2.82, 2.83, 2.84, 2.84, 2.87], "In": [3.13]}, "largest_move_of_a_host_atom_Å": 0.31, "the_cell's_moment_μB": 0, "highest_filled_orbital": {"eV": -0.18, "percent_on_the_guest": 1}, "lowest_empty_orbital": {"eV": 1.87, "percent_on_the_guest": 10}}}}, "DD-RSH-CAM": {"moments_and_shares": "Hirshfeld's and Voronoi's, in our DFT code", "by_charge": {"+1": {"nearest_atoms_Å": {"Se": [2.81, 2.82, 2.84, 2.85, 2.85, 2.87], "In": [3.14]}, "largest_move_of_a_host_atom_Å": 0.31, "the_cell's_moment_μB": 0, "highest_filled_orbital": {"eV": -0.21, "percent_on_the_guest": 1}, "lowest_empty_orbital": {"eV": 2.16, "percent_on_the_guest": 10}}}}}, "structure": {"host": {"relaxed_in": "r²SCAN+rVV10", "relaxed_by": "our DFT code", "cell": {"a": 4.019, "c": 25.252}, "sites": [["In", "3a", 0, 0, 0], ["In", "3a", 0, 0, 0.1103], ["Se", "3a", 0, 0, 0.2832], ["Se", "3a", 0, 0, 0.4938]], "starting_structure": "a calculated one from the Materials Project"}, "defect_in_r²SCAN+rVV10": {"supercell_vectors_Å": [[-8.038, 2.32, -8.417], [-2.01, -8.122, -8.417], [-10.048, 1.16, 8.417]], "the_16_nearest_atoms_from_the_guest_by_charge_Å": {"+1": [["Se", -1.95, 1.1, -1.67], ["Se", 0.02, 2.22, 1.71], ["Se", 1.99, 1.09, -1.66], ["Se", -1.94, -1.17, 1.69], ["Se", 0.03, -2.31, -1.64], ["Se", 1.97, -1.19, 1.69], ["In", 0.02, -0.05, 3.13], ["In", 0.02, 2.32, -2.96], ["In", -2.02, -1.24, -2.95], ["In", 2.06, -1.23, -2.96], ["Se", 0.01, 4.55, -1.54], ["Se", -4.0, 2.27, 1.54], ["Se", -3.96, -2.34, -1.53], ["Se", 4.04, 2.28, 1.55], ["Se", 3.99, -2.36, -1.55], ["In", -2.04, 3.45, 2.85]]}}}, "notes": {"on all the methods": ["Charges from +3 to −1 were calculated, in a supercell of 48 atoms whose images lie 11.9 Å apart. There, at one mean-value k-point, away from Γ, VASP relaxed 91 defect structures with PBEsol, and then, with r²SCAN+rVV10, the best at each charge that the defect held. A relaxation stops, often at its first step in the second functional, once it is predicted to gain under 4 meV more in the first or 8 meV in the second (16 after its first step), and that gain is counted. One that runs out of steps may have up to 50 meV left. The size correction (after Kumagai and Oba) uses a static permittivity of 7.6 to 10.7 by axis. Of the structures in PBEsol, 60 began from random places, at charges of +1, 0 and −1, and two of these came to no usable end. An earlier best structure at each such charge was also relaxed further in PBEsol, towards a tolerance of 0.2 meV. Where PBEsol left other forms near the best there, the lowest few were relaxed in r²SCAN+rVV10 too. Last, four in PBEsol began from the best structure of a nearby charge. That stage found no clearly lower state that is counted.", "Only its likeliest places and some random ones were calculated, so a lower one may have been missed.", "A guest that takes a host atom's site, and leaves that atom between the others, can count as this defect too, but the search often misses such forms. The values aren't compared with those of the two as separate defects, which may cost less.", "Only the nearest neighbours are listed, so longer bonds may be left out.", "Every value leaves out spin–orbit coupling, which in r²SCAN+rVV10 narrows the host's gap by 0.02 eV (3%).", "The host was relaxed with its symmetry kept. On a coarser k-mesh that both codes took, VASP's gap with the supercell's PAW files differs from our DFT code's in HSE06 by −0.017 eV (−1.5%), and in DD-RSH-CAM by −0.008 eV (−0.5%).", "DD-RSH-CAM's share of exact exchange comes from the electronic permittivity in r²SCAN, and wasn't made self-consistent. Fitted to the screening in the random-phase approximation on r²SCAN's bands, its inverse range is 1.18 Å⁻¹.", "The search can still miss a lower structure. In 91 settled defects of a random sample, twelve further random starting structures at each charge that they held lowered the least energy at some Fermi level by over 0.1 eV in 11, in r²SCAN's first supercell. The median of those falls was 0.4 eV (17% of the gap), and the largest 1.9 eV. Counting unstable charges too, 27 of 424 states fell by over 0.1 eV. This record's search had one more round than was tested there, and how often that still misses a structure wasn't measured.", "To scale any error here, 0.1 eV is 8.7% of this crystal's gap in HSE06. The tests and other runs of ours that the methods' notes cite mostly used earlier builds of the programs."], "on r²SCAN+rVV10": ["Aligned by the mean electrostatic potential, HSE06's valence-band top lies 0.20 eV below r²SCAN+rVV10's, and its conduction-band bottom 0.17 eV above r²SCAN+rVV10's, whose gap is 0.79 eV with the supercell's settings. Unless it is said below, a deep level stays put while those edges move, so its depth changes by that edge's shift.", "With r²SCAN+rVV10, VASP also relaxed the states that are stable or nearly so in a larger supercell, of 128 atoms whose images lie 16.1 Å apart, and corrected them likewise. That changed their energies by 0.00 eV at +1. In that cell they and the perfect crystal were last relaxed with four k-points in place of one, which by itself changed their energies by up to 0.01 eV. The results include those changes, while the structures are the first cell's. Any other charge takes the change of the nearest one that was repeated. Counting from the valence-band top, the first cell alone gave (+1/0) shallow, about 0.019 eV from the conduction-band bottom by a hydrogen-like model.", "The level (+1/0) is shallow: no deeper state of its electron was found by a search that began in PBEsol, and a hydrogen-like model with a calculated band mass of 0.13 free-electron masses binds it by roughly 0.019 eV. No negative state was found to be stable in the gap (though the crossing (+1/−1) lies only 0.23 eV inside the conduction band).", "At a charge of +1, it has 6 Se at 2.79 to 2.86 Å and 1 In at 3.13 Å.", "At a charge of −1 it or the atoms near it can rearrange, but the best such structure that was found misses being stable by 0.47 eV where it comes nearest: it has 1 Se at 2.52 Å and 4 In at 2.64 to 3.06 Å, and one In atom has moved 1.6 Å away from it.", "Where Ag has a partly filled d or f shell, its levels are less sure, since r²SCAN misplaces such a shell.", "The chemical potentials rest on energies at 0 K in r²SCAN+rVV10, by our DFT code, of the elements, the host and any competing phases, each relaxed within its symmetry and searched for lower magnetic states in small cells. Those phases were picked from lists of known and predicted crystals by earlier calculations and learned potentials' estimates, so one may have been missed. Unmeasured cells that seem to be only the host with a little of the guest weren't counted."], "on HSE06": ["Our DFT code then relaxed the perfect cell and three of the defect's structures in HSE06, on the same lattice but without dispersion forces. The perfect cell's atoms moved by up to 0.02 Å, which gained 0.04 eV, and the defect's structures were given the same moves beforehand. The valence-band top and the gap of 1.15 eV are HSE06's by our DFT code for the crystal's own cell, whose atoms were relaxed likewise, but on a k-mesh and with its symmetry kept. That narrowed the gap by 0.01 eV.", "At each structure's end our DFT code searched for a lower electronic state, with the net spin free. The atoms were held in that search, so it can miss a state that is lower only once they have moved. For the states that count it found none more than 0.03 eV lower.", "With r²SCAN+rVV10, VASP also relaxed the states that are stable or nearly so in a larger supercell, of 128 atoms whose images lie 16.1 Å apart, and corrected them likewise. That changed their energies by 0.00 eV at +1. In that cell they and the perfect crystal were last relaxed with four k-points in place of one, which by itself changed their energies by up to 0.01 eV. HSE06 wasn't run in that cell, and its energies at those charges are given the same changes. Any other charge takes the change of the nearest one that was repeated.", "As the Fermi level rises through the gap, the defect's charge goes from +1 to 0. (+1/0) is shallow: no deeper state of its electron was found, and a hydrogen-like model with a calculated band mass of 0.13 free-electron masses binds it by roughly 0.019 eV. No negative state was found to be stable in the gap (though the crossing (+1/−1) lies only 0.33 eV inside the conduction band).", "Counting from the valence-band top, the study from r²SCAN+rVV10's energies, in HSE06's gap of 1.16 eV on r²SCAN's structure, has (+1/0) shallow, about 0.019 eV from the conduction-band bottom by a hydrogen-like model.", "At a charge of +1, it has 6 Se at 2.81 to 2.87 Å and 1 In at 3.13 Å.", "At a charge of −1 it can rearrange, but the best such structure that was found misses being stable by 0.68 eV where it comes nearest: it has 1 Se at 2.52 Å and 3 In at 2.66 to 3.03 Å, and one In atom has moved 1.6 Å away from it.", "The defect's own relaxation in HSE06 gained 0.00 eV at +1, 0.01 eV at 0 and 0.01 eV at −1.", "Where Ag has a partly filled d or f shell, its levels are less sure, since its starting structures and spins come from semilocal functionals, and a hybrid too can misplace such a shell.", "A shallow level's depth isn't the hybrid's own, since the model takes the mass and permittivity that the study in r²SCAN used."], "on DD-RSH-CAM": ["Our DFT code then relaxed the perfect cell and three of the defect's structures in DD-RSH-CAM, on the same lattice but without dispersion forces. The perfect cell's atoms moved by up to 0.01 Å, which gained 0.04 eV, and the defect's structures were given the same moves beforehand. The valence-band top and the gap of 1.45 eV are DD-RSH-CAM's by our DFT code for the crystal's own cell, whose atoms were relaxed likewise, but on a k-mesh and with its symmetry kept. That narrowed the gap by 0.03 eV. DD-RSH-CAM's share of exact exchange falls from 100% at short range to 14% at long range, which is the inverse of the crystal's electronic permittivity, and is half way between at 0.4 Å.", "At each structure's end our DFT code searched for a lower electronic state, with the net spin free. The atoms were held in that search, so it can miss a state that is lower only once they have moved. For the states that count it found none more than 0.03 eV lower.", "With r²SCAN+rVV10, VASP also relaxed the states that are stable or nearly so in a larger supercell, of 128 atoms whose images lie 16.1 Å apart, and corrected them likewise. That changed their energies by 0.00 eV at +1. In that cell they and the perfect crystal were last relaxed with four k-points in place of one, which by itself changed their energies by up to 0.01 eV. DD-RSH-CAM wasn't run in that cell, and its energies at those charges are given the same changes. Any other charge takes the change of the nearest one that was repeated.", "As the Fermi level rises through the gap, the defect's charge goes from +1 to 0. (+1/0) is shallow: no deeper state of its electron was found, and a hydrogen-like model with a calculated band mass of 0.13 free-electron masses binds it by roughly 0.019 eV. No negative state was found to be stable in the gap (though the crossing (+1/−1) lies only 0.24 eV inside the conduction band).", "Counting from the valence-band top, the study from r²SCAN+rVV10's energies, in HSE06's gap of 1.2 eV, has (+1/0) shallow, about 0.019 eV from the conduction-band bottom by a hydrogen-like model.", "At a charge of +1, it has 6 Se at 2.81 to 2.87 Å and 1 In at 3.14 Å.", "At a charge of −1 it can rearrange, but the best such structure that was found misses being stable by 0.50 eV where it comes nearest: it has 1 Se at 2.53 Å and 4 In at 2.67 to 3.09 Å, and one In atom has moved 1.6 Å away from it.", "The defect's own relaxation in DD-RSH-CAM gained 0.01 eV at +1, 0.01 eV at 0 and 0.01 eV at −1.", "Where Ag has a partly filled d or f shell, its levels are less sure, since its starting structures and spins come from semilocal functionals, and a hybrid too can misplace such a shell.", "A shallow level's depth isn't the hybrid's own, since the model takes the mass and permittivity that the study in r²SCAN used."]}, "run_times": ["HSE06 single point, with a search for lower states, in our DFT code (48 atoms): 267 s on 8 vCPUs (AMD EPYC).", "HSE06 relaxation, with a search for lower states, in our DFT code, 4 runs (48 to 49 atoms): 205 to 551 s each on 8 vCPUs (AMD EPYC, Intel Xeon).", "HSE06 band edges of the host in our DFT code, 2 runs (4 atoms): 10 to 22 s each on 16 vCPUs (Intel Xeon).", "HSE06 relaxation of the host's own cell in our DFT code (4 atoms): 19 s on 8 vCPUs (Intel Xeon).", "DD-RSH-CAM single point, with a search for lower states, in our DFT code (48 atoms): 347 s on 8 vCPUs (AMD EPYC).", "DD-RSH-CAM relaxation, with a search for lower states, in our DFT code, 4 runs (48 to 49 atoms): 335 to 1,673 s each on 8 vCPUs (AMD EPYC, Intel Xeon).", "DD-RSH-CAM band edges of the host in our DFT code, 2 runs (4 atoms): 13 to 27 s each on 16 vCPUs (Intel Xeon).", "DD-RSH-CAM relaxation of the host's own cell in our DFT code (4 atoms): 23 s on 8 vCPUs (Intel Xeon).", "HSE06 single point of a reference in our DFT code (1 atoms): 9 s on 8 vCPUs (AMD EPYC).", "r²SCAN+rVV10 single point, with a search for lower states, in our DFT code, 2 runs (48 to 49 atoms): 53 to 78 s each on 8 vCPUs (AMD EPYC).", "r²SCAN+rVV10 single point of a reference in our DFT code (1 atoms): 4 s on 8 vCPUs (AMD EPYC)."]}